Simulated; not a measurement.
{"formula": "Ag5(PO4)Se", "space_group": "P4/nmm", "property": "phonon spectrum", "method": {"name": "harmonic phonons by finite displacements in r²SCAN", "program": "The DFT code for the forces and phonopy 4.13 for the interpolation, with our own scripts for the force constants and sums", "known_error": "In our tests of r²SCAN on insulators without moments, the highest optical frequency at Γ, without any longitudinal shift, was typically 1.3% from the measured one (91 crystals) and the entropy at 298 K 1.2% (62), with nine in ten within about 6 and 4%, but one soft polar mode was 30% too low."}, "notes": ["The force constants are from frozen waves at 6 distinct wavevectors, on a superlattice that is at least 13 Å across.", "The LO–TO splitting is from Born charges and ε∞ found by perturbation theory with r²SCAN.", "The optical frequencies at Γ are without the shift of the longitudinal modes.", "The sums over the modes are given whether or not the crystal survives to each temperature, and leave out anharmonicity and thermal expansion.", "An instability between the calculated wavevectors could be missed, as could a weak one to a uniform strain.", "The Debye temperature is that of a Debye spectrum with the same mean frequency, and can lie far from the usual one, which rests on the sound waves.", "The dispersion's lines are in the reciprocal axes of the conventional cell, and run from Γ up to the wave that doubles the primitive cell. A point with * is interpolated, which is least sure for the lowest branches, and can make a real mode imaginary. At ζ = 0 the longitudinal modes have their shift for that direction.", "The remaining notes are on the crystal's structure and ground state.", "r²SCAN puts Cu's and Ag's filled d levels too high, so such a compound's gap is typically 0.8 to 1.5 eV too narrow, and can close."], "structure": {"origin_choice": 2, "cell": {"a": 6.872, "c": 7.29}, "sites": [["Ag", "2c", 0.25, 0.25, 0.0308], ["Ag", "8j", 0.032, 0.032, 0.3053], ["P", "2a", 0.75, 0.25, 0], ["O", "8i", 0.25, 0.5656, 0.8775], ["Se", "2c", 0.25, 0.25, 0.5082]], "relaxed_in": "r²SCAN", "starting_structure": "a calculated one from the Materials Project"}, "values": {"has_imaginary_modes": false, "highest_frequency_cm-1": 1029, "optical_frequencies_at_gamma_cm-1": [33, 37, 48, 50, 50, 52, 52, 55, 60, 60, 66, 66, 72, 76, 79, 81, 81, 90, 90, 93, 97, 97, 99, 107, 110, 115, 125, 162, 163, 163, 172, 172, 180, 180, 184, 190, 195, 203, 203, 216, 222, 222, 240, 240, 292, 412, 430, 442, 471, 527, 541, 541, 541, 548, 548, 903, 911, 951, 970, 970, 975, 975, 1000], "highest_longitudinal_frequency_at_gamma_cm-1": 1029, "frequencies_at_zone_boundary_cm-1": {"Z": [31, 31, 34, 36, 39, 39, 47, 47, 56, 56, 63, 63, 64, 64, 68, 69, 71, 86, 88, 88, 90, 92, 92, 94, 106, 106, 111, 116, 116, 118, 146, 146, 163, 170, 175, 175, 182, 182, 189, 195, 203, 203, 223, 223, 245, 245, 253, 293, 412, 430, 441, 470, 526, 541, 541, 548, 548, 555, 903, 911, 952, 972, 972, 974, 974, 1028], "X": [36, 36, 40, 40, 45, 45, 55, 55, 57, 57, 64, 64, 65, 65, 72, 72, 75, 75, 79, 79, 86, 86, 89, 89, 110, 110, 114, 114, 117, 117, 164, 164, 165, 165, 179, 179, 182, 182, 195, 195, 212, 212, 215, 215, 237, 237, 263, 263, 427, 427, 451, 451, 534, 534, 545, 545, 552, 552, 907, 907, 962, 962, 972, 972, 1001, 1001], "R": [38, 38, 39, 39, 44, 44, 53, 53, 55, 55, 64, 64, 65, 65, 71, 71, 74, 74, 76, 76, 91, 91, 94, 94, 109, 109, 114, 114, 115, 115, 163, 163, 166, 166, 170, 170, 190, 190, 196, 196, 212, 212, 217, 217, 231, 231, 263, 263, 427, 427, 451, 451, 535, 535, 545, 545, 550, 550, 907, 907, 961, 961, 972, 972, 997, 997], "A": [38, 38, 44, 44, 48, 48, 52, 52, 58, 58, 61, 61, 63, 63, 66, 66, 73, 73, 77, 77, 84, 84, 100, 100, 108, 108, 118, 118, 130, 130, 137, 137, 163, 163, 168, 168, 178, 178, 184, 184, 186, 186, 238, 238, 256, 256, 263, 263, 426, 426, 454, 454, 533, 533, 535, 535, 560, 560, 907, 907, 951, 951, 973, 973, 1004, 1004], "M": [40, 40, 47, 47, 49, 49, 51, 51, 56, 56, 59, 59, 64, 64, 68, 68, 74, 74, 86, 86, 96, 96, 101, 101, 108, 108, 121, 121, 125, 125, 137, 137, 141, 141, 178, 178, 179, 179, 179, 179, 186, 186, 239, 239, 257, 257, 271, 271, 425, 425, 454, 454, 533, 533, 535, 535, 562, 562, 907, 907, 951, 951, 974, 974, 1014, 1014]}, "dispersion_cm-1": {"(ζ, 0, 0)": {"ζ = 0": [0, 0, 0, 33, 37, 48, 50, 50, 52, 55, 56, 60, 66, 66, 68, 72, 76, 79, 81, 81, 90, 91, 93, 97, 97, 99, 107, 110, 115, 125, 162, 163, 164, 172, 172, 180, 184, 190, 195, 203, 203, 212, 216, 222, 225, 240, 240, 292, 412, 430, 442, 471, 527, 541, 541, 548, 548, 552, 903, 911, 951, 970, 975, 975, 995, 1000], "ζ = 1/4*": [23, 23, 37, 39, 39, 47, 50, 54, 54, 56, 59, 60, 62, 67, 71, 75, 76, 76, 78, 79, 88, 89, 89, 91, 106, 107, 111, 113, 113, 122, 157, 160, 170, 171, 171, 181, 182, 189, 194, 202, 203, 213, 217, 229, 230, 234, 240, 285, 417, 437, 437, 465, 529, 538, 543, 547, 550, 552, 904, 910, 954, 971, 971, 974, 997, 1001], "ζ = 1/2": [36, 36, 40, 40, 45, 45, 55, 55, 57, 57, 64, 64, 65, 65, 72, 72, 75, 75, 79, 79, 86, 86, 89, 89, 110, 110, 114, 114, 117, 117, 164, 164, 165, 165, 179, 179, 182, 182, 195, 195, 212, 212, 215, 215, 237, 237, 263, 263, 427, 427, 451, 451, 534, 534, 545, 545, 552, 552, 907, 907, 962, 962, 972, 972, 1001, 1001]}, "(ζ, ζ, 0)": {"ζ = 0": [0, 0, 0, 33, 37, 48, 50, 50, 52, 55, 56, 60, 66, 66, 68, 72, 76, 79, 81, 81, 90, 91, 93, 97, 97, 99, 107, 110, 115, 125, 162, 163, 164, 172, 172, 180, 184, 190, 195, 203, 203, 212, 216, 222, 225, 240, 240, 292, 412, 430, 442, 471, 527, 541, 541, 548, 548, 552, 903, 911, 951, 970, 975, 975, 995, 1000], "ζ = 1/4*": [26, 30, 40, 42, 47, 50, 53, 54, 55, 57, 58, 59, 64, 64, 71, 72, 72, 72, 79, 82, 88, 91, 93, 95, 111, 111, 111, 112, 113, 126, 142, 158, 160, 173, 173, 177, 178, 180, 186, 199, 200, 212, 225, 225, 235, 249, 250, 281, 419, 434, 442, 463, 529, 537, 538, 542, 556, 557, 905, 909, 952, 963, 972, 976, 1004, 1005], "ζ = 1/2": [40, 40, 47, 47, 49, 49, 51, 51, 56, 56, 59, 59, 64, 64, 68, 68, 74, 74, 86, 86, 96, 96, 101, 101, 108, 108, 121, 121, 125, 125, 137, 137, 141, 141, 178, 178, 179, 179, 179, 179, 186, 186, 239, 239, 257, 257, 271, 271, 425, 425, 454, 454, 533, 533, 535, 535, 562, 562, 907, 907, 951, 951, 974, 974, 1014, 1014]}, "(0, 0, ζ)": {"ζ = 0": [0, 0, 0, 33, 37, 48, 50, 50, 52, 52, 55, 60, 60, 66, 66, 72, 76, 81, 81, 89, 90, 90, 93, 97, 97, 99, 107, 110, 115, 125, 162, 163, 163, 172, 172, 180, 180, 184, 190, 195, 203, 203, 222, 222, 240, 240, 248, 292, 412, 430, 442, 471, 527, 541, 541, 548, 548, 555, 903, 911, 951, 970, 970, 975, 975, 1029], "ζ = 1/4*": [20, 20, 33, 36, 42, 44, 44, 50, 50, 52, 56, 58, 58, 72, 73, 73, 73, 79, 79, 88, 91, 95, 95, 99, 99, 101, 104, 113, 117, 122, 154, 154, 162, 175, 175, 177, 181, 181, 189, 195, 203, 203, 223, 223, 242, 242, 250, 293, 412, 430, 441, 471, 527, 541, 541, 548, 548, 555, 903, 911, 952, 971, 971, 974, 974, 1029], "ζ = 1/2": [31, 31, 34, 36, 39, 39, 47, 47, 56, 56, 63, 63, 64, 64, 68, 69, 71, 86, 88, 88, 90, 92, 92, 94, 106, 106, 111, 116, 116, 118, 146, 146, 163, 170, 175, 175, 182, 182, 189, 195, 203, 203, 223, 223, 245, 245, 253, 293, 412, 430, 441, 470, 526, 541, 541, 548, 548, 555, 903, 911, 952, 972, 972, 974, 974, 1028]}}, "density_of_states": {"bin_width_cm-1": 100, "percent_of_modes": [36, 25, 12, 0, 6, 9, 0, 0, 0, 10, 2]}, "mean_frequency_cm-1": 280, "mean_frequency_by_element_cm-1": {"Ag": 89, "P": 602, "O": 476, "Se": 133}, "debye_temperature_of_the_mean_frequency_K": 538, "widest_gap_cm-1": 341, "branch_groups": [{"branches": 30, "range_cm-1": [0, 130], "kinetic_energy_percent": {"Ag": 87}}, {"branches": 18, "range_cm-1": [137, 293], "kinetic_energy_percent": {"O": 50, "Ag": 21, "Se": 19}}, {"branches": 4, "range_cm-1": [412, 471], "kinetic_energy_percent": {"O": 99}}, {"branches": 6, "range_cm-1": [526, 562], "kinetic_energy_percent": {"O": 78, "P": 22}}, {"branches": 2, "range_cm-1": [903, 911], "kinetic_energy_percent": {"O": 100}}, {"branches": 6, "range_cm-1": [951, 1029], "kinetic_energy_percent": {"O": 57, "P": 43}}], "zero_point_energy_meV_per_atom": 52.1, "vibrational_free_energy_meV_per_atom": {"50 K": 51, "100 K": 46, "200 K": 25, "298 K": -4, "600 K": -133, "1000 K": -361}, "vibrational_entropy_J_per_K_mol_atoms": {"50 K": 5.9, "100 K": 13.8, "200 K": 25.1, "298 K": 32.8, "600 K": 48.2, "1000 K": 60.4}, "isochoric_heat_capacity_J_per_K_mol_atoms": {"50 K": 8.7, "100 K": 14.0, "200 K": 18.3, "298 K": 20.5, "600 K": 23.3, "1000 K": 24.3}, "isochoric_specific_heat_at_298_K_J_per_g_K": 0.316, "mean_on_site_force_constant_N_per_m": {"Ag": 66, "P": 889, "O": 294, "Se": 94}, "rms_displacement_along_one_axis_at_298_K_Å": {"Ag": 0.134, "P": 0.091, "O": 0.111, "Se": 0.107}, "rms_displacement_along_one_axis_at_0_K_Å": {"Ag": 0.048, "P": 0.043, "O": 0.06, "Se": 0.045}, "rms_displacement_by_axis_at_298_K_Å": {"Ag": {"c": 0.119, "perpendicular to c": 0.14}, "P": {"c": 0.101, "perpendicular to c": 0.086}, "O": {"c": 0.121, "perpendicular to c": 0.106}, "Se": {"c": 0.099, "perpendicular to c": 0.111}}}, "ground_state": {"method": "r²SCAN", "program": "dft", "energy_above_hull_meV_per_atom": 0, "magnetic_order": "none"}, "notes_on_the_results": {"notes": ["The zone's boundary is listed only where a wave doubles the cell. The softest mode there has 86% of its kinetic energy on Ag, and moves the atoms mostly perpendicular to c. Ag moves furthest."]}, "run_times": {"this_property": ["r²SCAN single point, 52 runs: from 19 s (22 atoms, 6×6×6 k-mesh) to 5.7 min (44 atoms, 108 k-points) on 16 vCPUs (AMD EPYC), summing to 2.7 h.", "r²SCAN DFPT permittivity and Born charges with their ground state (22 atoms, 5×5×5 k-mesh, 8×8×8 k-mesh for the density and further k-points of its own for the field's response): 5.5 min on 16 vCPUs (Intel Xeon).", "phonopy, phonon spectrum and thermal properties from given force constants (22 atoms): 5 s on 4 vCPUs (Intel Xeon).", "phonopy, phonon density of states from given force constants (22 atoms): 2 s on 4 vCPUs (Intel Xeon).", "phonopy, phonon dispersion from given force constants (22 atoms): 1 s on 4 vCPUs (Intel Xeon).", "Together these used 44 vCPU-hours."]}}